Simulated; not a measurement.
{"formula": "Rb2(OH)Br", "space_group": "P2_1/m", "property": "point defect", "of": {"defect": "Br on O's site"}, "method": {"name": "DD-RSH-CAM supercell at one k-point, with the atoms held where r²SCAN+rVV10 left them after a search in PBEsol, and corrected for its size", "program": "VASP 6.6.1, with our DFT code for the band gap and the permittivities, and pydefect 0.10.1 for the correction"}, "notes": ["Charges from +1 to −1 were calculated, in a supercell of 50 atoms whose images lie 10.3 Å apart. There, at one mean-value k-point, away from Γ, VASP relaxed eleven defect structures with PBEsol, and then, with r²SCAN+rVV10, the best at each charge that the defect held. A relaxation stops, often at its first step in the second functional, once it is predicted to gain under 4 meV more in the first or 8 meV in the second, and that gain is counted. One that runs out of steps may have up to 50 meV left. The size correction (after Kumagai and Oba) uses a static permittivity of 4.9 to 6.2 by axis.", "Only the nearest neighbours are listed, so longer bonds may be left out.", "In our tests on nine oxides of Zn, Cd or main-group metals, DD-RSH-CAM's gap was always wider than the measured one, by 0.7 eV on average. So this gap may be too wide, and levels may lie nearer one edge or both than is given.", "The remaining notes are on the crystal's structure and ground state.", "The gap in r²SCAN+rVV10 is typically 20 to 30% too narrow, by our tests."], "caution": "Some of these results are doubtful; see the notes after them.", "structure": {"cell": {"a": 6.848, "b": 4.43, "c": 8.845, "beta": 108.38}, "sites": [["Rb", "2e", 0.207, 0.25, 0.3831], ["Rb", "2e", 0.2175, 0.25, 0.9643], ["O", "2e", 0.808, 0.25, 0.8291], ["H", "2e", 0.6595, 0.25, 0.7886], ["Br", "2e", 0.6764, 0.25, 0.3016]], "relaxed_in": "r²SCAN+rVV10", "starting_structure": "a calculated one from the Materials Project"}, "values": {"host_band_gap_eV": 7.65, "stable_charges": [1, 0, -1], "transition_levels": [{"charges": "+1/0", "above_valence_band_eV": 5.23, "below_conduction_band_eV": 2.41}, {"charges": "0/-1", "above_valence_band_eV": 5.58, "below_conduction_band_eV": 2.06}]}, "ground_state": {"method": "r²SCAN+rVV10", "program": "our DFT code", "energy_above_hull_meV_per_atom": 9, "magnetic_order": "none"}, "notes_on_the_results": {"notes": ["VASP then ran DD-RSH-CAM on three of the defect's structures and on the perfect cell, with the atoms held. Those are the states that were stable in r²SCAN or might become so, and the hybrid hasn't tested any other charge. The valence-band top is the perfect cell's highest level, moved by r²SCAN's step from its k-point to the true top, and the gap of 7.6 eV is DD-RSH-CAM's by our DFT code. DD-RSH-CAM's share of exact exchange falls from 100% at short range to 41% at long range, which is the inverse of the crystal's electronic permittivity, and is half way between at 0.4 Å.", "As the Fermi level rises through the gap, the defect's charge goes from +1 to 0, then −1. (+1/0) lies 5.23 eV above the valence-band top and 2.41 eV below the conduction-band bottom. (0/−1) lies 5.58 eV above the valence-band top and 2.06 eV below the conduction-band bottom.", "Counting from the valence-band top, the study from r²SCAN+rVV10's energies, in HSE06's gap of 5.0 eV, has (+1/0) at 3.25 eV; (0/−1) at 3.67 eV. That puts (+1/0) 1.80 eV and (0/−1) 1.37 eV below HSE06's conduction-band bottom.", "At a charge of +1, it has 1 H at 1.71 Å, where O had 1 H at 0.97 Å, and lies 0.5 Å off the site, and one H atom has moved 1.4 Å away from the defect's site. At a charge of 0, with one unpaired electron and 62% of the atoms' spin on one H, it has 1 H at 2.21 Å and 2 Rb at 3.12 to 3.16 Å, where O had 1 H at 0.97 Å and 2 Rb at 2.91 Å, and lies 0.3 Å off the site, and one H atom has moved 1.6 Å away from the defect's site. At a charge of −1, it has 1 H at 3.06 Å and 6 Rb at 3.07 to 3.91 Å, where O had 1 H at 0.97 Å and 5 Rb at 2.68 to 2.91 Å, and lies 0.6 Å off the site, and one H atom has moved 2.1 Å away from the defect's site.", "At a charge of +1, DD-RSH-CAM leaves a force of 1.2 eV/Å, net of any in the perfect cell, on an atom, so that state might gain up to some tenths of an eV by relaxing."], "on_the_method": {"known_error": "This sort of defect wasn't checked systematically, but donors' levels deeper than 0.1 eV were 0.4 eV from measured ones on average, and anion vacancies' 0.2 eV."}}, "run_times": {"this_property": ["Our DFT code, r²SCAN DFPT permittivity and Born charges with their ground state (10 atoms, 36 k-points, further k-points of its own for the field's response): 10 s on 16 vCPUs (AMD EPYC).", "Our DFT code, RPA@r²SCAN dielectric matrix at one q-point with its ground state (10 atoms, 2 k-points, 1,062 empty bands, 150 eV screening cutoff): 29 s on 16 vCPUs (Intel Xeon).", "Our DFT code, DD-RSH-CAM single point (10 atoms, 30 k-points): 51 s on 16 vCPUs (Intel Xeon).", "Our DFT code, DD-RSH-CAM's screened stand-in single point with band energies (10 atoms, 30 k-points, bands at 3 k-points): 44 s on 16 vCPUs (Intel Xeon).", "Our DFT code, r²SCAN single point, 2 runs (10 atoms): 7 s (36 k-points) and 13 s (144 k-points) on 4 vCPUs (AMD EPYC).", "Our DFT code, r²SCAN single point with band energies (10 atoms, 36 k-points, bands at 96 k-points): 9 s on 16 vCPUs (AMD EPYC).", "Our DFT code, r²SCAN single point with band energies (10 atoms, 36 k-points, bands at 37 k-points): 7 s on 4 vCPUs (AMD EPYC).", "Our DFT code, HSE06 single point with band energies (10 atoms, 30 k-points, bands at 3 k-points): 73 s on 16 vCPUs (Intel Xeon).", "Our DFT code, r²SCAN single point with band energies (10 atoms, 80 k-points, bands at 4 k-points): 9 s on 4 vCPUs (Intel Xeon).", "Our DFT code, r²SCAN DFPT Γ-point phonons, permittivity and Born charges with their ground state (10 atoms, 36 k-points, further k-points of its own for the field's response): 23 s on 16 vCPUs (Intel Xeon).", "pydefect, finite-size charge corrections, 12 runs: 2 to 3 s each on 4 vCPUs (AMD EPYC), summing to 32 s.", "Its runs, timed or not, include those on the perfect crystal, and the semilocal search for the defect's structures."]}}